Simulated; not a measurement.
{"formula": "La2NiO3F2", "space_group": "Cccm", "property": "electronic permittivity and Born charges", "method": {"name": "HSE06 perturbation theory, with the ions held, on the structure from r²SCAN+U (U = 2.4 eV on Ni), in its magnetic order", "program": "dft", "known_error": "In our tests of HSE06 on 15 magnetic insulators, beside four in which it gave no value or didn't finish, the electronic permittivity was typically 6% from the measured one, and no crystal's mean error was much over 10%, except in two compounds of Eu, whose values were 20 and 51% too high."}, "notes": ["The indices and the reflectance, at normal incidence, hold well below the gap and above the vibrations, and the polarisability is by Clausius and Mossotti's relation. A single permittivity is a mean over directions, and the single index and the reflectance follow from the mean electronic permittivity. The principal indices are listed lowest first, and the birefringence is their spread.", "Tensors have x along a and y in the plane of a and b, and a Born tensor is that of the atom at its site's listed position, with a row for each direction of the field. An element's sites are numbered in the structure's order.", "The remaining notes are on the crystal's structure and ground state.", "In our tests on oxides of divalent Mn or Ni, the gap in r²SCAN with a U was mostly too narrow, by up to 1.8 eV.", "r²SCAN+U can choose the wrong magnetic order, or give one to a crystal that really has none."], "caution": "Some of these results are doubtful; see the notes after them.", "structure": {"cell": {"a": 5.802, "b": 12.98, "c": 5.65}, "sites": [["La", "8l", 0.2153, 0.8912, 0], ["Ni", "4e", 0.25, 0.25, 0], ["O", "4a", 0, 0, 0.25], ["O", "8h", 0, 0.2265, 0.25], ["F", "8l", 0.1381, 0.4094, 0]], "relaxed_in": "r²SCAN+U (U = 2.4 eV on Ni)", "starting_structure": "a calculated one from the Open Quantum Materials Database"}, "values": {"electronic_permittivity": 3.78, "refractive_index": 1.94, "principal_refractive_indices": [1.928, 1.933, 1.972], "birefringence": 0.045, "reflectance_below_the_gap": 0.103, "electronic_polarisability_Å3_per_formula_unit": 12.2, "electronic_permittivity_tensor": [[3.74, 0, 0], [0, 3.72, 0], [0, 0, 3.89]], "born_charges_e": [{"site": "La", "mean": 4.07, "tensor": [[3.88, -0.21, 0], [-0.42, 4.27, 0], [0, 0, 4.07]]}, {"site": "Ni", "mean": 1.99, "tensor": [[2.24, 0.12, 0], [0.24, 1.64, 0], [0, 0, 2.08]]}, {"site": "O1", "mean": -2.58, "tensor": [[-1.95, 0, 0], [0, -2.95, 0], [0, 0, -2.85]]}, {"site": "O2", "mean": -2.32, "tensor": [[-2.35, 0, 0.01], [0, -2.05, 0], [-0.13, 0, -2.57]]}, {"site": "F", "mean": -1.45, "tensor": [[-1.68, -0.1, 0], [-0.04, -1.57, 0], [0, 0, -1.11]]}]}, "ground_state": {"method": "r²SCAN+U", "program": "dft", "energy_above_hull_meV_per_atom": 108, "magnetic_order": "antiferromagnetic"}, "notes_on_the_results": {"notes": ["The structure's stability wasn't tested in HSE06. In r²SCAN+U a vibration at Γ is imaginary, at 45i cm⁻¹."]}, "run_times": {"this_property": ["HSE06 single point (16 atoms, 16 k-points, spin-polarised): 26 s on 16 vCPUs (AMD EPYC).", "HSE06 DFPT permittivity and Born charges with their ground state (16 atoms, 16 k-points, spin-polarised): 13 min on 16 vCPUs (AMD EPYC).", "Together these used 3.5 vCPU-hours."]}}